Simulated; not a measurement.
{"formula": "Sc5O6", "space_group": "C2/m", "property": "plasma frequency and Fermi velocity", "method": {"name": "r²SCAN", "program": "The DFT code and BoltzTraP2 26.3.1", "known_error": "In our tests on 28 metals, its plasma frequencies missed the measured ones by 13% in the median and were mostly too high, most of all in the magnets Fe and FeSn, at 1.7 and 2.6 times the measured."}, "notes": ["BoltzTraP2 interpolated the bands from 476 irreducible k-points. The sums over the Fermi surface are at 300 K, without spin–orbit coupling. The plasma frequency is Drude's, unscreened. All electrons are taken to have one mean free path λ, which isn't calculated. Correlations that make electrons heavier are left out."], "structure": {"cell": {"a": 5.395, "b": 9.332, "c": 5.359, "beta": 109.36}, "sites": [["Sc", "2a", 0, 0, 0], ["Sc", "4g", 0, 0.3415, 0], ["Sc", "4h", 0, 0.1666, 0.5], ["O", "4i", 0.2396, 0, 0.7514], ["O", "8j", 0.239, 0.1736, 0.239]], "relaxed_in": "r²SCAN", "starting_structure": "a calculated one from the Alexandria database"}, "values": {"plasma_frequency_eV": 4.5, "rms_fermi_velocity_1e5_m_per_s": 5.03, "resistivity_times_mean_free_path_1e-16_ohm_m2": 12.7, "lowest_plasma_frequency_eV": 4.01, "highest_plasma_frequency_eV": 5.0, "resistivity_times_mean_free_path_along_best_axis_1e-16_ohm_m2": 10.3, "resistivity_times_mean_free_path_along_worst_axis_1e-16_ohm_m2": 16.1}, "ground_state": {"method": "r²SCAN", "program": "dft", "energy_above_hull_meV_per_atom": 82, "magnetic_order": "none"}, "notes_on_the_results": {"notes": ["The plasma frequency is 5.00 eV at 14° from the normal to the ab plane, 4.42 along b and 4.01 at 14° from a, with a root mean square of 4.50. On their own k-mesh, these sums have 0.35 states per eV and atom at the Fermi level.", "The resistivity times λ is 10.3 × 10⁻¹⁶ Ω m² at 13° from the normal to the ab plane, 13.0 along b and 16.1 at 13° from a, with a harmonic mean of 12.7."]}, "run_times": {"this_property": ["r²SCAN single point with band energies, 3 runs (11 atoms, 360 k-points): from 8 s (bands at 165 k-points) to 20 s (bands at 476 k-points) on 16 vCPUs (AMD EPYC), summing to 42 s.", "BoltzTraP2, band interpolation and Boltzmann transport, 2 runs (11 atoms, 3 bands): 5 s (165 irreducible k-points) and 6 s (476 irreducible k-points) on 4 vCPUs (AMD EPYC).", "Together these used 12 vCPU-minutes."]}}